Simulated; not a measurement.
{"formula": "LaAu4Zn2Al", "space_group": "R-3m", "property": "optical response and colour of a metal", "method": {"name": "r²SCAN", "program": "dft", "known_error": "In our tests on 21 metals, its reflectance near 633 nm missed the measured one by 4 percentage points in the median, but by 19 to 28 in copper, TiN and AuAl₂, and in an earlier test by 38 in VN."}, "notes": ["The spectrum is that of independent particles, without local fields or spin–orbit coupling. The free electrons' damping isn't calculated, but taken as 0.1 eV. The transitions between bands are smeared by 0.1 eV, and their lifetimes, which would smooth peaks and dips, are left out.", "A reflectance is a flat surface's at normal incidence, and the colour is that of its mirror reflection in daylight. They and ε are means over polarisations. The film is free-standing and has that mean ε, and the sunlight is AM1.5G. The sphere is far smaller than the wavelength, and a value for a range is a mean over photon energy. The dip is the lowest clear local minimum from 390 to 750 nm, and its place is only rough.", "r²SCAN puts the filled d bands of Au too high, so any transitions from them begin too low, in a true metal by some tenths of an eV. r²SCAN misplaces the f levels of La, so the transitions from or to them are unreliable.", "The lowest plasmon is taken as the first energy at which ε₁ rises through zero with an ε₂ under 2, or under 5 if that zero is sharp. The strongest peak of energy loss can lie far higher. Over 8 eV ε₁ often grazes zero, so the plasmon can be many eV wide, and another zero could have counted. Its energy hasn't been tested against measurement."], "structure": {"cell": {"a": 4.425, "c": 27.164}, "sites": [["La", "3a", 0, 0, 0], ["Au", "6c", 0, 0, 0.1353], ["Au", "6c", 0, 0, 0.4018], ["Zn", "6c", 0, 0, 0.2422], ["Al", "3b", 0, 0, 0.5]], "relaxed_in": "r²SCAN", "starting_structure": "a calculated one from the Alexandria database"}, "values": {"unscreened_plasma_energy_of_free_electrons_eV": 5.57, "least_unscreened_plasma_energy_over_polarisations_eV": 3.8, "polarisation_of_plasmon_and_onset": "across c", "lowest_plasmon_eV": 11.84, "interband_onset_eV": null, "reflectance_percent": {"450 nm": 63, "550 nm": 69, "633 nm": 65, "650 nm": 65}, "permittivity_at_633_nm": {"ε1": -10, "ε2": 21}, "dip_in_reflectance": {"wavelength_nm": 470, "reflectance_percent": 62}, "interband_ε2": {"0.5 eV": 74, "0.75 eV": 61, "1 eV": 40, "1.25 eV": 32, "1.5 eV": 26, "2 eV": 21, "3 eV": 9.0, "5 eV": 6.5}, "plasmonic_quality_−ε1/ε2_at_633_nm": 0.49, "colour_CIELAB": {"L*": 85, "a*": -2, "b*": 3, "C*": 3}, "sunlight_absorbed_by_an_opaque_piece_percent": 30, "daylight_through_a_10_nm_film_percent": 23, "width_of_hyperbolic_range_eV": 0.0, "absorption_of_a_small_sphere_in_water_um2_per_um3": {"400 to 700 nm": 17, "700 to 1350 nm": 3.8}, "mean_interband_ε2_from_800_to_2500_nm": 44}, "ground_state": {"method": "r²SCAN", "program": "dft", "energy_above_hull_meV_per_atom": 69, "magnetic_order": "none"}, "notes_on_the_results": {"notes": ["The free electrons' plasma energy is 5.57 eV (6.3 across c and 3.8 along c). The plasmon is given for light polarised across c, where the crystal conducts best. That polarisation's ε₁ first rises through zero at 7.64 eV, but with an ε₂ of 3.0 that is too damped to count as a plasmon. With such a loss a zero counts only if its width is under a fifth of its energy, and this one's width is 3.14 eV. The lowest zero that is sharp, or has little loss, is the plasmon at 11.84 eV.", "Up to 8 eV, the mean ε₂ of the transitions between bands has a local peak of 6.6 at 4.9 eV. For light polarised across c, the ε₂ of the transitions between bands is already over 1 at 0.3 eV, the lowest energy that is looked at, so no onset is given. A clear window, in which it stays under 1 just above the plasmon, is looked for only where the plasmon lies under 5 eV.", "At 633 nm, depending on the polarisation, it reflects 62% across c and 70% along c, a contrast of 8 points.", "Between 0.5 and 5 eV, a small sphere of it in water absorbs with its most prominent peak at 4.26 eV, where its cross-section for each volume is 87 μm² per μm³ and ε is −2.4 + 4.2i for the polarisation that absorbs most. The sphere's plasmon needs ε₁ near −3.5 and a small ε₂.", "From 0.48 eV to 0.69 eV, ε₁ is negative for one polarisation and positive for another, and that is the widest of several such stretches. But to count as hyperbolic it has to be larger in size than ε₂ in both, and no such range is 0.05 eV wide. Within that stretch it comes nearest at 0.60 eV, where ε is −96 + 85i across c and 9.7 + 80i along c."]}, "run_times": {"this_property": ["r²SCAN single point with independent-particle optics (8 atoms, 400 k-points, 116 bands, k·p interpolation between the k-points): 61 s on 4 vCPUs (AMD EPYC)."]}}